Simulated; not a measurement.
{"formula": "Pd2Cu5Si", "space_group": "Pbam", "property": "optical response and colour of a metal", "method": {"name": "r²SCAN", "program": "dft", "known_error": "In our tests on 21 metals, its reflectance near 633 nm missed the measured one by 4 percentage points in the median, but by 19 to 28 in copper, TiN and AuAl₂, and in an earlier test by 38 in VN."}, "notes": ["The spectrum is that of independent particles, without local fields or spin–orbit coupling. The free electrons' damping isn't calculated, but taken as 0.1 eV. The transitions between bands are smeared by 0.1 eV, and their lifetimes, which would smooth peaks and dips, are left out.", "A reflectance is a flat surface's at normal incidence, and the colour is that of its mirror reflection in daylight. They and ε are means over polarisations. The film is free-standing and has that mean ε, and the sunlight is AM1.5G. The sphere is far smaller than the wavelength, and a value for a range is a mean over photon energy.", "r²SCAN puts the filled d bands of Cu too high, so any transitions from them begin too low, in a true metal by some tenths of an eV.", "The lowest plasmon is taken as the first energy at which ε₁ rises through zero with an ε₂ under 2, or under 5 if that zero is sharp. The strongest peak of energy loss can lie far higher. Over 8 eV ε₁ often grazes zero, so the plasmon can be many eV wide, and another zero could have counted. Its energy hasn't been tested against measurement."], "values": {"unscreened_plasma_energy_of_free_electrons_eV": 5.1, "least_unscreened_plasma_energy_over_polarisations_eV": 4.57, "polarisation_of_plasmon_and_onset": "along c", "lowest_plasmon_eV": 16.04, "interband_onset_eV": null, "reflectance_percent": {"450 nm": 54, "550 nm": 59, "633 nm": 66, "650 nm": 67}, "permittivity_at_633_nm": {"ε1": -9.8, "ε2": 13}, "interband_ε2": {"0.5 eV": 125, "0.75 eV": 61, "1 eV": 42, "1.25 eV": 26, "1.5 eV": 18, "2 eV": 13, "3 eV": 9.4, "5 eV": 5.8}, "plasmonic_quality_−ε1/ε2_at_633_nm": 0.75, "colour_CIELAB": {"L*": 82, "a*": 3, "b*": 6, "C*": 7}, "sunlight_absorbed_by_an_opaque_piece_percent": 30, "daylight_through_a_10_nm_film_percent": 33, "width_of_hyperbolic_range_eV": 0.0, "absorption_of_a_small_sphere_in_water_um2_per_um3": {"400 to 700 nm": 22, "700 to 1350 nm": 3.7}, "mean_interband_ε2_from_800_to_2500_nm": 47}, "structure": {"cell": {"a": 5.185, "b": 10.301, "c": 3.732}, "sites": [["Pd", "4g", 0.1982, 0.3899, 0], ["Cu", "2b", 0, 0, 0.5], ["Cu", "4g", 0.1965, 0.1369, 0], ["Cu", "4h", 0.0538, 0.7475, 0.5], ["Si", "2d", 0, 0.5, 0.5]], "relaxed_in": "r²SCAN", "starting_structure": "a calculated one from the Alexandria database"}, "ground_state": {"method": "r²SCAN", "program": "dft", "energy_above_hull_meV_per_atom": 58, "magnetic_order": "none"}, "notes_on_the_results": {"notes": ["The free electrons' plasma energy is 5.10 eV (4.6 along a, 4.7 along b and 5.9 along c). The plasmon is given for light polarised along c, where the crystal conducts best. That polarisation's ε₁ first rises through zero at 10.60 eV, but with an ε₂ of 2.6 that is too damped to count as a plasmon. With such a loss a zero counts only if its width is under a fifth of its energy, and this one's width is 5.66 eV. The lowest zero that is sharp, or has little loss, is the plasmon at 16.04 eV.", "For light polarised along c, the ε₂ of the transitions between bands is already over 1 at 0.3 eV, the lowest energy that is looked at, so no onset is given. A clear window, in which it stays under 1 just above the plasmon, is looked for only where the plasmon lies under 5 eV.", "At 633 nm, depending on the polarisation, it reflects 62% along a, 65% along b and 71% along c, a contrast of 9 points.", "The absorption of a small sphere of it in water has no strong, clear peak between 0.5 and 5 eV, but rises to 69 μm² per μm³ by 5 eV. The sphere's plasmon needs ε₁ near −3.5 and a small ε₂.", "From 4.58 eV to 6.12 eV, ε₁ is negative for one polarisation and positive for another, and that is the widest of several such stretches. But to count as hyperbolic it has to be larger in size than ε₂ in both, and no such range is 0.05 eV wide. Within that stretch it comes nearest at 4.88 eV, where ε is −0.05 + 5.6i along a, 0.42 + 5.9i along b and −0.88 + 5.8i along c."]}, "run_times": {"this_property": ["r²SCAN single point with independent-particle optics (16 atoms, 288 k-points, 144-point k-mesh for the optics, 222 bands, k·p interpolation between the k-points): 5.5 min on 4 vCPUs (Intel Xeon)."]}}